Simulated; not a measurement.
{"formula": "LaAc2P3", "space_group": "Immm", "property": "band gap", "method": {"name": "HSE06, without phonons or spin–orbit coupling, but for the values that name the coupling", "program": "dft", "known_error": "In our tests on 27 semiconductors to which it gave under 1 eV, HSE06 missed the measured gap by 0.2 eV on average."}, "notes": ["The change that spin–orbit coupling makes to the gap is from HSE06 made self-consistent with it.", "In our tests on 16 gaps under 4 eV, HSE06 with the coupling was 0.2 eV narrower than measured on average, and it can be 1 eV narrower in an ionic crystal.", "Coordinates of k are in the reciprocal axes of the conventional cell."], "values": {"band_gap_eV": 0.41, "gap_type": "indirect", "valence_top_at": "Γ", "conduction_bottom_at": "zone-boundary point k = (0, 0, 1)", "least_direct_gap_eV": 0.62, "least_direct_gap_at": "zone-boundary point k = (0.5, 0, 0.5)", "band_gap_with_spin_orbit_eV": 0.33, "least_direct_gap_with_spin_orbit_eV": 0.41}, "structure": {"cell": {"a": 4.39, "b": 6.217, "c": 13.176}, "sites": [["La", "2a", 0, 0, 0], ["Ac", "4i", 0, 0, 0.3332], ["P", "2d", 0.5, 0, 0.5], ["P", "4j", 0.5, 0, 0.1611]], "relaxed_in": "r²SCAN+rVV10", "starting_structure": "a calculated one from the Alexandria database"}, "ground_state": {"method": "r²SCAN+rVV10", "program": "dft", "energy_above_hull_meV_per_atom": 10, "band_gap_eV": 0.24, "band_gap_with_spin_orbit_eV": 0.18, "magnetic_order": "none"}, "notes_on_the_results": {"notes": ["The coupling changes the ground state's gap by at most a third, and on average narrows its direct gaps by under a third of the least one, so the bands are taken not to be inverted by it."]}, "run_times": {"this_property": ["HSE06 single point (6 atoms, 72 k-points): 23 s on 16 vCPUs (Intel Xeon).", "HSE06 single point with band energies (6 atoms, 72 k-points, bands at 5 k-points): 1.7 min on 16 vCPUs (Intel Xeon).", "HSE06+SOC single point (6 atoms, 72 k-points): 66 min on 32 vCPUs (Intel Xeon).", "HSE06+SOC single point with band energies (6 atoms, 72 k-points, bands at 5 k-points): 72 min on 32 vCPUs (Intel Xeon).", "Together these used 74 vCPU-hours."]}}